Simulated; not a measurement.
{"material": "amorphous Bi₆₉Te₃₁ oxide", "family": "optical oxide films and glasses", "design": {"base": "Bi", "second": "Te", "second_percent": 31, "third": null, "third_percent": 0, "fourth": null, "fourth_percent": 0}, "nominal_atomic_percent": {"Bi": 25.99, "O": 62.34, "Te": 11.68}, "method": "One cell of this glass, which learned potentials quenched from the melt and DFT then relaxed. One cell's values scatter about the glass's. Springs kept the hot anions from pairing. So fast a quench leaves more disorder than a real glass has, and the composition may really crystallise or unmix. VASP then calculated the cells in r²SCAN+rVV10 at one k-point, without spin. A cell counts as relaxed if no force is over 0.15 eV/Å. A learned potential proposes how the ions follow a strain or a field, and directions in which it slides are pinned. That can leave one cell's modulus a fifth too high. The moduli are Voigt's averages, an upper bound. Neighbours are counted within 1.32 times the cation's usual distance to its three nearest anions, and their means are over the cations. The mean bond length averages each kind of bond's median. The formation energy is from the elements' crystals and molecules, whose runs had their own cutoff and k-meshes, with no correction. The electrons' responses are plain r²SCAN's. ε∞ and the Born charges are from our DFT code, by perturbation theory on a 3×3×3 mesh, and the ions' part of κ from its r²SCAN+rVV10 forces at one k-point. For the charges and the ions' part, our DFT code first relaxed each cell's atoms and volume again, in r²SCAN+rVV10. ε∞, the other values and any relaxed structure shown are of the cells as VASP had relaxed them. The spectrum is VASP's, of independent electrons on a 2×2×2 mesh, with the empty bands raised by HSE06's shift. Tauc's line is fitted where α is 30,000 to 200,000 per cm, and no gap is given where it ends well below the cells' lowest transitions. The index is at 633 nm, from our DFT code's ε∞, with that spectrum's dispersion.", "check_against_measurements": {"summary": "Against measurements on dense films and bulk glasses of oxides and oxynitrides, this method's mean error, and its root-mean-square error in a change, were: density 1% low and 5% (45 cases); Young's modulus 18% low and 21% (29 cases); index 1% high and 3% (34 cases); dielectric constant κ 3% low and 37% (76 cases); Tauc gap 13% low and 23% (31 cases, and 1 with no value). Over amorphous materials of all sorts, they were 1% high and 2% for 50 bond lengths, and 1% high and 13% for 53 coordination numbers. No formation energy or thermal conductivity was compared. Those cases had ε∞, the Born charges and the forces from VASP, so the index and κ with our DFT code's haven't been compared with measurements.", "properties": {"density": {"bar": "met", "least_change_taken_as_resolved": "12%"}, "Young's modulus": {"bar": "missed, with an error in a change of 21% (23% among films), against a bar of 11% and 64% for predicting no change", "least_change_taken_as_resolved": "26%"}, "refractive index": {"bar": "missed, with an error in a change of 4.1% among films, against a bar of 3.5% and 19% for predicting no change", "least_change_taken_as_resolved": "7%"}, "dielectric constant κ": {"bar": "missed, with an error in a change of 37% (45% among films), against a bar of 15% and 90% for predicting no change", "least_change_taken_as_resolved": "57%"}, "Tauc gap": {"bar": "missed, with an error in a change of 23%, against a bar of 9% and 39% for predicting no change", "least_change_taken_as_resolved": "26%"}, "mean bond length": {"bar": "missed, with an error in a change of 2.7% among films, against a bar of 2% and 22% for predicting no change", "least_change_taken_as_resolved": "4%"}, "mean coordination number": {"bar": "missed, with an error in a change of 13% (15% among films), against a bar of 10% and 69% for predicting no change", "least_change_taken_as_resolved": "17%"}}}, "atoms_in_the_cell": {"Bi": 26, "O": 63, "Te": 12}, "density_g_per_cm3": 7.072, "youngs_modulus_gpa": null, "mean_coordination": 4.711, "mean_bond_length_angstrom": 2.226, "formation_energy_ev_per_atom": -1.249, "static_dielectric_constant": 22.352, "refractive_index": 2.211, "tauc_gap_ev": 3.322, "bulk_modulus_gpa": null, "shear_modulus_gpa": null, "electronic_dielectric_constant": 4.566, "hse06_gap_between_levels_at_gamma_ev": 3.248, "failures": [], "structure_from_the_learned_potential": {"cubic_cell_side_angstrom": 12.373, "positions_angstrom": {"Bi": [[6.324, 9.535, 10.101], [11.504, 9.285, 6.594], [8.182, 10.352, 7.037], [5.902, 1.324, 11.727], [9.307, 0.473, 0.577], [6.169, 4.083, 9.411], [9.843, 4.754, 10.816], [1.973, 7.562, 4.388], [0.27, 7.927, 10.332], [1.543, 1.282, 7.909], [1.637, 9.17, 1.147], [11.094, 0.572, 5.858], [11.753, 5.209, 7.973], [5.649, 3.82, 5.88], [9.227, 3.338, 7.144], [2.798, 10.115, 7.729], [12.129, 11.301, 9.847], [10.961, 10.265, 2.704], [2.965, 4.858, 1.231], [3.113, 11.277, 10.97], [12.021, 6.598, 1.575], [0.911, 3.433, 4.941], [1.729, 11.506, 4.459], [5.212, 8.008, 6.41], [8.514, 6.924, 8.449], [8.732, 0.639, 9.568]], "O": [[5.291, 11.378, 12.122], [1.859, 7.111, 2.339], [4.286, 9.815, 6.19], [9.169, 0.558, 4.042], [10.165, 6.694, 12.322], [10.331, 6.396, 9.494], [10.236, 0.364, 11.055], [0.982, 1.261, 5.768], [1.299, 10.621, 6.27], [7.848, 0.475, 6.587], [3.827, 8.999, 12.078], [4.444, 10.472, 9.428], [2.284, 4.941, 6.381], [3.275, 7.463, 7.357], [7.251, 2.818, 0.528], [7.112, 4.02, 7.45], [11.877, 6.869, 6.375], [4.181, 0.862, 9.887], [1.584, 9.515, 3.578], [0.3, 5.487, 4.158], [8.1, 11.016, 9.022], [11.837, 8.825, 1.381], [11.985, 11.687, 4.355], [6.351, 5.739, 4.866], [6.728, 5.16, 2.007], [1.765, 11.801, 9.212], [5.365, 7.452, 10.3], [9.522, 8.638, 7.394], [4.256, 5.053, 3.122], [4.845, 5.274, 7.537], [11.203, 7.683, 3.72], [1.094, 0.346, 11.749], [4.197, 7.499, 4.379], [12.174, 5.042, 10.768], [12.372, 3.998, 1.261], [1.066, 7.318, 12.274], [8.307, 8.072, 10.491], [5.917, 0.611, 1.807], [9.707, 10.885, 1.112], [1.232, 9.764, 10.936], [11.406, 1.279, 1.16], [10.242, 11.099, 6.663], [3.256, 11.651, 1.669], [6.922, 2.157, 9.836], [11.676, 2.613, 3.702], [9.664, 5.364, 7.086], [11.948, 0.466, 8.046], [4.786, 2.32, 7.559], [7.641, 0.15, 11.373], [10.301, 3.537, 9.004], [3.485, 12.259, 7.24], [2.519, 4.415, 11.402], [6.601, 8.888, 8.114], [4.594, 3.424, 0.869], [4.247, 6.329, 0.38], [12.29, 9.489, 8.524], [0.342, 11.266, 1.696], [7.425, 2.713, 4.943], [7.896, 5.131, 9.909], [10.919, 9.06, 10.941], [1.275, 3.474, 9.044], [11.735, 3.695, 6.347], [10.328, 5.087, 2.839]], "Te": [[0.93, 3.54, 10.895], [3.729, 7.343, 11.223], [5.009, 0.556, 8.202], [0.818, 0.663, 1.183], [5.574, 6.405, 3.261], [10.952, 6.12, 4.749], [3.028, 5.642, 7.913], [5.088, 11.302, 1.631], [6.163, 3.352, 1.97], [10.842, 3.365, 2.168], [9.464, 8.416, 11.951], [7.482, 0.807, 4.77]]}}, "structure_relaxed_by_dft": {"cubic_cell_side_angstrom": 12.325, "positions_angstrom": {"Bi": [[6.375, 9.561, 10.081], [11.481, 9.319, 6.547], [8.138, 10.31, 6.987], [5.875, 1.305, 11.656], [9.272, 0.45, 0.527], [6.155, 4.12, 9.433], [9.862, 4.751, 10.774], [1.995, 7.473, 4.39], [0.262, 7.894, 10.271], [1.628, 1.284, 7.834], [1.648, 9.114, 1.138], [11.038, 0.606, 5.901], [11.682, 5.242, 7.905], [5.573, 3.796, 5.914], [9.18, 3.402, 7.023], [2.809, 10.038, 7.741], [12.095, 11.28, 9.809], [10.904, 10.19, 2.698], [2.97, 4.872, 1.222], [3.104, 11.227, 10.954], [11.985, 6.537, 1.565], [0.868, 3.428, 4.859], [1.673, 11.422, 4.443], [5.146, 7.853, 6.438], [8.466, 6.947, 8.429], [8.703, 0.674, 9.461]], "O": [[5.317, 11.324, 12.136], [1.909, 7.061, 2.313], [4.249, 9.685, 6.167], [9.052, 0.532, 4.068], [10.203, 6.671, 12.222], [10.333, 6.417, 9.444], [10.227, 0.428, 10.955], [0.959, 1.298, 5.67], [1.291, 10.598, 6.314], [7.85, 0.535, 6.637], [3.802, 8.976, 12.032], [4.48, 10.483, 9.378], [2.252, 4.802, 6.351], [3.138, 7.352, 7.302], [7.224, 2.755, 0.577], [7.061, 4.091, 7.447], [11.856, 6.888, 6.259], [4.215, 0.887, 9.842], [1.5, 9.416, 3.607], [0.258, 5.55, 4.058], [8.043, 10.984, 8.981], [11.792, 8.796, 1.341], [11.869, 11.554, 4.463], [6.331, 5.714, 4.859], [6.706, 5.082, 2.035], [1.796, 11.79, 9.19], [5.396, 7.456, 10.286], [9.472, 8.597, 7.308], [4.243, 5.075, 3.104], [4.706, 5.196, 7.621], [11.014, 7.693, 3.637], [1.065, 0.228, 11.736], [4.255, 7.471, 4.355], [12.188, 5.001, 10.615], [12.252, 3.986, 1.197], [1.103, 7.273, 12.222], [8.353, 8.116, 10.453], [5.781, 0.611, 1.928], [9.66, 10.787, 1.043], [1.267, 9.728, 10.894], [11.37, 1.238, 1.146], [10.2, 11.11, 6.812], [3.193, 11.594, 1.61], [6.909, 2.163, 9.799], [11.567, 2.61, 3.636], [9.615, 5.447, 7.038], [11.957, 0.518, 8.014], [4.814, 2.22, 7.466], [7.616, 0.113, 11.269], [10.272, 3.586, 8.893], [3.538, 12.147, 7.21], [2.538, 4.411, 11.326], [6.628, 8.857, 8.085], [4.593, 3.412, 0.859], [4.26, 6.33, 0.359], [12.27, 9.432, 8.496], [0.389, 11.259, 1.861], [7.345, 2.699, 4.963], [7.893, 5.155, 9.935], [10.902, 9.066, 10.932], [1.365, 3.373, 9.009], [11.615, 3.725, 6.25], [10.253, 5.059, 2.797]], "Te": [[0.972, 3.505, 10.841], [3.748, 7.332, 11.155], [5.042, 0.49, 8.181], [0.825, 0.652, 1.195], [5.603, 6.377, 3.247], [10.87, 6.144, 4.694], [2.88, 5.558, 7.91], [5.022, 11.252, 1.67], [6.117, 3.285, 1.996], [10.729, 3.348, 2.115], [9.472, 8.4, 11.941], [7.396, 0.796, 4.833]]}}, "notes_on_the_results": {"why_null": "Values of youngs_modulus_gpa, bulk_modulus_gpa and shear_modulus_gpa that aren't known to be sound are left out."}, "run_times": ["r²SCAN response to a field in our DFT code, 8 runs (98 to 101 atoms): 37 to 44 s each on one H100.", "r²SCAN+rVV10 relaxation in our DFT code, 4 runs (98 to 101 atoms): 109 to 477 s each on 8 vCPUs (AMD EPYC, Intel Xeon).", "r²SCAN+rVV10 force constants in our DFT code, along moves proposed by the learned potential PET-MAD-S 1.6, 4 runs (98 to 101 atoms): 187 to 471 s each on 8 vCPUs (AMD EPYC, Intel Xeon)."]}